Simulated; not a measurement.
{"formula": "Ba2RhGa7", "space_group": "P-4m2", "property": "orbital make-up of the electronic states", "method": {"name": "r²SCAN, with Löwdin's projections of the states", "program": "our DFT code", "known_error": "In our tests on 61 crystals, our DFT code and VASP agreed within 0.05 eV on a centre and 1 point on a share nine times in ten, but another choice of orbitals often changes a share by 10 to 60% of itself, and typically moves a centre by 0.1 eV, or by 0.3 for an early metal's d and 0.7 for a metal's p."}, "notes": ["Our DFT code projects the states on free atoms' orbitals, made orthogonal by Löwdin's method, and our own script averages over energy, so counts and shares are approximate.", "A shell's centre is the mean energy of the middle 80% of its filled states, over all its element's atoms, and its marks are the means around their 10% and 90% points. Its count includes its share of the bonds, so a formally empty shell has one too.", "Energies are from the Fermi level, and states are counted down to −12 eV, or −17 for Ba 5p, Ga 4s and Ga 4p. A shell may have gaps between its marks, so its centre is a mean and needn't be a level. Weight in a distant band can pull a mark far out, and the centre too.", "Densities of states are of both spins, and are converged to about 5%, except beside narrow peaks and in dips. Those at the Fermi level are averaged over about 0.1 eV, so beside a steep edge they take in its tail.", "The rest of the states lies in shells that aren't named, such as most elements' outer s, or in no orbital, as between the atoms. Most metals' empty p shells aren't projected on, so their neighbours' counts and shares take in part of that weight.", "The empty d shell of Ba is projected on for the shares, and not for the counts.", "The d shell of Ba is wide enough to take in part of the neighbours' states, so its weight at the Fermi level can be too high.", "These states are calculated without spin–orbit coupling, which would split Ba 5p."], "values": {"filled_shells": {"Ba 5p": {"electrons_per_atom": 5.9, "centre_eV": -13.53, "lower_mark_eV": -13.7, "upper_mark_eV": -12.1}, "Rh 4d": {"electrons_per_atom": 8.6, "centre_eV": -1.98, "lower_mark_eV": -3.4, "upper_mark_eV": -0.7}, "Ga 4s": {"electrons_per_atom": 1.1, "centre_eV": -6.45, "lower_mark_eV": -9.3, "upper_mark_eV": -2.4}, "Ga 4p": {"electrons_per_atom": 2.3, "centre_eV": -3.17, "lower_mark_eV": -8.7, "upper_mark_eV": -0.7}}, "states_at_the_fermi_level_per_eV_per_atom": 0.32, "mean_states_per_eV_per_atom_in_ranges_from_the_fermi_level": {"−1.5 to 0 eV": 0.52, "−0.3 to 0 eV": 0.36, "0 to 0.3 eV": 0.37, "0 to 1.5 eV": 0.36}, "shares_at_the_fermi_level_percent": {"Ga 4p": 47, "Rh 4d": 19, "Ba 5d": 18, "Ga 4s": 12, "the rest": 5}, "states_at_the_fermi_level_per_eV_per_atom_of_its_element": {"Ba 5d": 0.28, "Rh 4d": 0.61, "Ga 4s": 0.053, "Ga 4p": 0.21}}, "structure": {"cell": {"a": 4.532, "c": 10.603}, "sites": [["Ba", "2g", 0, 0.5, 0.2448], ["Rh", "1a", 0, 0, 0], ["Ga", "1b", 0.5, 0.5, 0], ["Ga", "1c", 0.5, 0.5, 0.5], ["Ga", "1d", 0, 0, 0.5], ["Ga", "2g", 0, 0.5, 0.6324], ["Ga", "2g", 0, 0.5, 0.887]], "relaxed_in": "r²SCAN", "starting_structure": "a calculated one from the Alexandria database"}, "ground_state": {"method": "r²SCAN", "program": "our DFT code", "energy_above_hull_meV_per_atom": 69, "magnetic_order": "none"}, "notes_on_the_results": {"notes": ["Within 1.5 eV of the Fermi level the density of states, per eV and atom and averaged over about 0.1 eV, is highest (0.90) at the lower end of that range. Within 1.5 eV of the Fermi level it is lowest (0.20) at +1.10 eV."]}, "run_times": {"this_property": ["Our DFT code, r²SCAN single point with density of states, 2 runs (10 atoms, 256 k-points, 1,575-point k-mesh for the density of states): 32 to 41 s each on 16 vCPUs.", "Of these, the runs added for the analysis of the shells (methods run: r²SCAN) used 8.5 vCPU-minutes.", "Of these, the runs added for the analysis of the Fermi level (methods run: r²SCAN) used 11 vCPU-minutes.", "A calculation may also rest on runs that weren't added for it."]}}